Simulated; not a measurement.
{"formula": "CdGeAs2", "space_group": "I-42d", "property": "the elastic constants, and the bulk, shear and Young's moduli", "method": {"name": "small strains, starting from the crystal as relaxed in PBE+D3", "program": "our DFT code", "run_in": "PBE+D3", "as_run": ["Our DFT code strained the relaxed crystal, in PBE+D3."], "in_general": "The cell is strained slightly along each independent direction, its atoms are relaxed, and the elastic constants are read from the stresses, in the ground state's own method and magnetic order. The moduli are Hill's means for a dense polycrystal at 0 K. They say how a perfect crystal gives at first, and nothing of when it yields or breaks. Our DFT code, VASP or ABINIT gives the forces and stresses, and our own scripts fit the constants to them. Outside our DFT code they also relax the atoms, and they correct VASP's stress for its cutoff."}, "notes": ["Our DFT code strained the relaxed crystal, in PBE+D3."], "structure": {"cell": {"a": 5.976, "c": 11.296}, "sites": [["Cd", "4a", 0, 0, 0], ["Ge", "4b", 0, 0, 0.5], ["As", "8d", 0.2763, 0.25, 0.125]], "relaxed_in": "PBE+D3", "starting_structure": "a calculated one from the Materials Project"}, "values": {"bulk_modulus_in_GPa": 59, "shear_modulus_in_GPa": 28, "Young's_modulus_in_GPa": 71}, "notes_on_the_results": {"notes": ["Elastic constants in GPa (atoms relaxed under strains of about 1%, x along a and y in the plane of a and b): C₁₁ = 85.8, C₁₂ = 46.1, C₁₃ = 47.6, C₃₃ = 75.7, C₄₄ = 38.0, C₆₆ = 36.1.", "A polycrystal, by Hill's mean: bulk modulus 58.8 GPa, shear modulus 27.5 GPa, Young's modulus 71.4 GPa, Poisson's ratio 0.30."]}, "run_times": {"this_calculation": ["Our DFT code, PBE+D3 relaxation in a fixed cell for the elastic constants, 4 runs (8 atoms, 12×12×12 k-mesh): from 54 s (4 steps) to 2.2 min (5 steps) on 16 vCPUs, summing to 6.3 min."]}}